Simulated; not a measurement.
{"formula": "Ca3Ac2UAs6", "space_group": "C2/m", "property": "relaxed structure and formation energy", "method": {"name": "r²SCAN+rVV10", "program": "dft", "known_error": "On compounds of Pa to Cm in our tests, with or without rVV10, it missed over 50 measured formation enthalpies by 0.07 to 0.08 eV per atom and 147 volumes by 2.2% on average."}, "notes": ["A learned potential took the relaxation's first steps, and DFT finished it. No distortion of lower symmetry was looked for, except any that an order of spins or orbitals brings, so the crystal may be unstable against one.", "The values with spin–orbit coupling rest on a further run, with no atom moved. All the others leave it out. With Pa to Cm we haven't tested the coupling's effect on the formation energy against measurement, and it can differ much between functionals and between programs.", "The hull is built from a list of measured and predicted phases of these elements, in the same method. Most of those were relaxed by a learned potential and then loosely by DFT, which in a few left the potential's cell as it was.", "In our tests the cohesive energies of Th to Cm missed by up to 1 eV per atom.", "A label such as Ca1 counts that element's sites, in the structure's order.", "The formation energy is relative to fcc Ca, fcc Ac, α-U and grey As.", "Our list of phases has no other structure of this formula, so none was compared.", "Actinium and uranium have no stable isotopes, so this crystal is radioactive.", "With spin–orbit coupling a gap in r²SCAN+rVV10 is usually too narrow, so it needn't be nearer the real one than the gap without."], "caution": "Some of these results are doubtful; see the notes after them.", "values": {"formation_energy_eV_per_atom": -1.381, "energy_above_hull_meV_per_atom": 84, "cohesive_energy_eV_per_atom": 4.61, "band_gap_eV": 0.54, "gap_is_direct": true, "least_direct_gap_eV": 0.54, "density_g_per_cm3": 6.21, "volume_Å3_per_atom": 28.13, "magnetic_order": "none", "formation_energy_with_spin_orbit_eV_per_atom": -1.402, "band_gap_with_spin_orbit_eV": 0.44, "least_direct_gap_with_spin_orbit_eV": 0.48, "dimensions_of_bonding": 3, "is_polar": false, "nearest_neighbours_Å": {"U–As": 2.78, "Ca–As": 2.97, "Ac–As": 3.11}, "neighbours": {"Ca1": "6 As (4 at 2.97 and 2 at 3.33 Å) [CaAs₆ octahedron, uneven bonds, angles 83 to 97°]", "Ca2": "6 As (2 at 2.99, 2 at 3.02 and 2 at 3.22 Å) [CaAs₆ octahedron, angles 81 to 95°]", "Ac": "6 As (2 at 3.11, 2 at 3.12 and 2 at 3.13 Å) [AcAs₆ octahedron, angles 80 to 95°]", "U": "6 As (2 at 2.78 and 4 at 2.83 Å) [UAs₆ octahedron]", "As1": "1 U at 2.78 Å, 3 Ca (2 at 3.02 and 1 at 3.33 Å) and 2 Ac at 3.11 Å", "As2": "1 U at 2.83 Å, 3 Ca (1 at 2.97, 1 at 2.99 and 1 at 3.22 Å) and 2 Ac at 3.12 and 3.13 Å"}, "lowest_mixture_of_other_formulas": [{"formula": "Ca2UAs3", "space_group": "Fddd", "share_of_atoms": 0.5, "formation_energy_eV_per_atom": -1.314, "structure_is_from": "Alexandria"}, {"formula": "AcAs", "space_group": "Fm-3m", "share_of_atoms": 0.333, "formation_energy_eV_per_atom": -1.778, "structure_is_by_analogy": true}, {"formula": "CaAs", "space_group": "P-62m", "share_of_atoms": 0.167, "formation_energy_eV_per_atom": -1.292, "structure_is_from": "the Materials Project"}], "energy_above_that_mixture_meV_per_atom": 84}, "structure": {"cell": {"a": 7.546, "b": 13.041, "c": 7.318, "beta": 110.37}, "sites": [["Ca", "2a", 0, 0, 0], ["Ca", "4g", 0, 0.3298, 0], ["Ac", "4h", 0, 0.1664, 0.5], ["U", "2d", 0, 0.5, 0.5], ["As", "4i", 0.2819, 0, 0.7373], ["As", "8j", 0.2326, 0.3488, 0.7445]], "relaxed_in": "r²SCAN+rVV10", "before_relaxation": {"source": "a calculated one from the Alexandria database", "space_group": "C2/m", "cell": {"a": 7.589, "b": 13.126, "c": 7.367, "beta": 110.39}, "sites": [["Ca", "2a", 0, 0, 0], ["Ca", "4g", 0, 0.3296, 0], ["Ac", "4h", 0, 0.1663, 0.5], ["U", "2d", 0, 0.5, 0.5], ["As", "4i", 0.2808, 0, 0.7368], ["As", "8j", 0.2322, 0.3486, 0.7429]]}}, "notes_on_the_results": {"notes": ["With a gap as narrow as this crystal's, r²SCAN+rVV10 can put the wrong valley lowest, as it does in Ge.", "Through its 6 As, each Ca shares edges with 6 Ca, 4 Ac and 2 U, and corners with 4 Ac and 2 U. Through its 6 As, Ac shares edges with 6 Ca, 3 Ac and 3 U, and corners with 6 Ca. Through its 6 As, U shares edges with 6 Ca and 6 Ac, and corners with 6 Ca.", "No moments survive from a start with parallel spins.", "The band gap is direct, at the zone-boundary point k = (0, 1, 0.5). Here k is in the reciprocal axes of the conventional cell.", "Spin–orbit coupling changes the gap by at most a third, and on average narrows the direct gaps by under a third of the least one, so the bands are taken not to be inverted by it.", "At its size, the gap in r²SCAN+rVV10 is typically 20 to 40% too narrow, by our tests, and can be under half the real one."]}, "run_times": {"relaxation_and_ground_state": ["The learned potential PET-OMat, first guess at the structure, which DFT may not use (12 atoms): 9 s on 4 vCPUs (Intel Xeon).", "r²SCAN+rVV10 single point, 2 runs (12 atoms): 53 s (36 k-points) and 5.2 min (30 k-points, spin-polarised) on 4 vCPUs (Intel Xeon).", "r²SCAN+rVV10 single point, 2 runs (12 atoms): 29 s (5×5×5 k-mesh) and 61 s (192 k-points) on 16 vCPUs (Intel Xeon).", "r²SCAN+rVV10 relaxation (12 atoms, 4×4×4 k-mesh, 4 steps): 96 s on 16 vCPUs (Intel Xeon).", "r²SCAN+rVV10 single point with band energies, 3 runs (12 atoms, 80 k-points): from 30 s (bands at 11 k-points) to 36 s (bands at 129 k-points) on 16 vCPUs (Intel Xeon), summing to 98 s.", "r²SCAN+rVV10+SOC single point with band energies, 2 runs (12 atoms, 36 k-points): 6.6 min (bands at 10 k-points) and 14 min (with a search for the band edges over many further k-points) on 16 vCPUs (Intel Xeon).", "Together these used 7.0 vCPU-hours."]}}